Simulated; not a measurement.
{"formula": "LaCo9Ge4", "space_group": "I4/mcm", "property": "magnetocrystalline anisotropy and orbital moments", "method": {"name": "r²SCAN with spin–orbit coupling, in the projected form, by second variation, summed by tetrahedra, without the spins' canting", "program": "dft", "known_error": "On 20 ferromagnetic metals in our tests, given their measured structures and orders, it had the measured easy direction for 16 and the anisotropy constant within a factor of two for 10, but another order can reverse its sign. r²SCAN has no unique form for spins that can tilt. On 60 random magnets with small cells, in the DFT code but with smearing, older PAW data and coarser k-meshes, the spin–orbit part in its multicollinear form, which we trust less, differed from the projected form's by a median of 21%, and had the other sign for 6."}, "notes": ["The anisotropy field is 2K/M, the magnetic hardness is √(K/μ₀M²), and the bound on the energy product is for a coercivity as large as that field.", "The anisotropy is for 0 K, and includes the dipolar energy. We haven't tested the orbital moments against measurements.", "An element's sites are numbered as they come in the structure.", "The remaining notes are on the crystal's structure and ground state.", "r²SCAN puts the magnetic metals Cr, Fe and Co too low in energy beside many of their compounds, so one that has been made can seem unstable, most of all where that element is among its competing phases.", "r²SCAN can give a metal moments that are too large, or that the real one lacks, and can choose the wrong order."], "structure": {"cell": {"a": 7.914, "c": 11.944}, "sites": [["La", "4a", 0, 0, 0.25], ["Co", "4d", 0, 0.5, 0], ["Co", "16k", 0.0624, 0.1983, 0], ["Co", "16l", 0.118, 0.618, 0.3247], ["Ge", "16l", 0.1755, 0.6755, 0.1288]], "relaxed_in": "r²SCAN", "starting_structure": "a calculated one from the Alexandria database"}, "values": {"anisotropy_constant_MJ_per_m3": 0.55, "anisotropy_energy_meV_per_magnetic_atom": 0.071, "easy_axis": "c", "direction_is_clear_of_the_k_point_error": true, "anisotropy_field_T": 1.7, "magnetic_hardness_parameter": 1.02, "bound_on_the_energy_product_kJ_per_m3": 133, "spin_magnetisation_T": 0.82, "orbital_moments_μB": {"spins along c": {"La": -0.008, "Co1": 0.078, "Co2": 0.07, "Co3": 0.049}, "spins along a": {"La": -0.014, "Co1": 0.077, "Co2": 0.067, "Co3": 0.049}}}, "ground_state": {"method": "r²SCAN", "program": "dft", "energy_above_hull_meV_per_atom": 25, "magnetic_order": "ferromagnetic"}, "notes_on_the_results": {"notes": ["Spin–orbit coupling is added to the collinear state by second variation. In r²SCAN the spin moments within atomic spheres are La −0.06, Co1 1.86, Co2 1.84, Co3 1.24 μB.", "The easy axis is c. Spins at right angles to it, along a, cost 0.071 meV per magnetic atom more, so K = 0.55 MJ/m³, to within about 0.02 from the k-points and how they are summed.", "In meV per magnetic atom, the energy along a less that along c is made of +0.079 from spin–orbit coupling in second variation with smearing, +0.001 from removing the smearing and −0.010 from the dipolar fields between the atoms (without a sample's shape). Half the change in each element's spin–orbit energy is La +0.002, Co +0.076, Ge +0.002. That splits what two elements cause together equally between them, and would add up to the first part if second order were exact.", "Orbital moments are means over a site's atoms, projected on orthogonalised (Löwdin) atomic orbitals, in second variation, and positive where parallel to the atom's spin.", "The dipolar part is summed over the spin density of the run without spin–orbit coupling. It leaves out each atom's field on itself, taking an atom to be all the points that lie nearest to it.", "In its projected form, r²SCAN sees the spin density only along the direction that is being tested, so a tilt of the spins away from that direction has no exchange field. Symmetry lets the spins cant when they lie along some of these directions. The projected form leaves out the energy of that canting, which can exceed the whole anisotropy, and reverse its sign.", "The finest k-mesh has 1,000 points. The directions' energies are summed on it by tetrahedra, which have no smearing but converge more slowly with the k-mesh. The density, the spin and orbital moments and the elements' shares have a Gaussian smearing of 0.1 eV. The PAW data and the cutoff, of 561 eV, are the defaults of the DFT code."]}, "run_times": {"this_property": ["r²SCAN single point (28 atoms, 5×5×5 k-mesh, spin-polarised): 95 s on 8 vCPUs (Intel Xeon).", "NumPy and SciPy, dipolar sum over the spin density: 22 s on 8 vCPUs (Intel Xeon).", "r²SCAN single point with force-theorem magnetic anisotropy, continued from the converged state (28 atoms, 5×5×5 k-mesh, 10×10×10 k-mesh for the non-self-consistent bands, spin-polarised): 17 min on 8 vCPUs (Intel Xeon).", "Together these used 2.5 vCPU-hours."]}}